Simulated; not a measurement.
{"formula": "Li3TlTiS4", "space_group": "P-43m", "property": "point defect", "of": {"defect": "Tl vacancy"}, "method": {"name": "HSE06 supercell at one k-point, with the atoms held where r²SCAN+rVV10 left them after a search in PBEsol, and corrected for its size", "program": "VASP 6.6.1, with our DFT code for the band gap and the permittivities, and pydefect 0.10.1 for the correction"}, "notes": ["Charges from +1 to −1 were calculated, in a supercell of 54 atoms whose images lie 10.5 Å apart. There, at one mean-value k-point, away from Γ, VASP relaxed seven defect structures with PBEsol, and then, with r²SCAN+rVV10, the best at each charge that the defect held. A relaxation stops, often at its first step in the second functional, once it is predicted to gain under 4 meV more in the first or 8 meV in the second, and that gain is counted. One that runs out of steps may have up to 50 meV left. The size correction (after Kumagai and Oba) uses a static permittivity of 7.6.", "In such a compound of Tl, HSE06's gap may be too wide as well as too narrow, and the levels' depths err with it.", "The remaining notes are on the crystal's structure and ground state.", "The gap in r²SCAN+rVV10 is typically 20 to 30% too narrow, by our tests."], "caution": "Some of these results are doubtful; see the notes after them.", "structure": {"cell": {"a": 6.075}, "sites": [["Li", "3c", 0, 0.5, 0.5], ["Tl", "1a", 0, 0, 0], ["Ti", "1b", 0.5, 0.5, 0.5], ["S", "4e", 0.2869, 0.2869, 0.2869]], "relaxed_in": "r²SCAN+rVV10", "starting_structure": "a calculated one, made by putting other elements into a structure from the Materials Project or the Crystallography Open Database and relaxing it with the learned potential PET-OMat"}, "values": {"host_band_gap_eV": 3.6, "stable_charges": null, "transition_levels": [{"charges": "+1/-1", "above_valence_band_eV": null, "below_conduction_band_eV": null}]}, "ground_state": {"method": "r²SCAN+rVV10", "program": "our DFT code", "energy_above_hull_meV_per_atom": 75, "magnetic_order": "none"}, "notes_on_the_results": {"notes": ["VASP then ran HSE06 on three of the defect's structures and on the perfect cell, with the atoms held. Those are the states that were stable in r²SCAN or might become so, and the hybrid hasn't tested any other charge. The valence-band top is the perfect cell's highest level, moved by r²SCAN's step from its k-point to the true top, and the gap of 3.6 eV is HSE06's by our DFT code. These values leave out spin–orbit coupling, which narrows the ground state's gap by 0.07 eV.", "The study in r²SCAN has these doubts. At a charge of +1, but for the move of the valence-band top to HSE06's, holes are bound hardly more deeply than in the perfect crystal, if at all, and may lie on the host. So that charge isn't counted. Whether a charge more positive than −1 is stable isn't known, since that turns on an energy that this method can't give. The hybrid ran only on its structures, so a level beside a charge of +1 isn't settled here either.", "As the Fermi level rises through the gap, the defect's charge seems to go from +1 to −1. (+1/−1) isn't settled, and came out 0.74 eV above the valence-band top and 2.86 eV below the conduction-band bottom. It takes more than one electron at once (negative U), and there the charge 0 lies 0.47 eV higher.", "Counting from the valence-band top, the study from r²SCAN+rVV10's energies, in the same gap, has (+1/−1) at 0.72 eV. Not all of that study's levels are settled.", "At a charge of −1, its 4 nearest S (at first 3.02 Å away) move about 0.05 Å inwards. At a charge of +1, its 4 nearest S (at first 3.02 Å away) move by under 0.05 Å on average.", "At a charge of +1 at least one starting structure didn't settle, or rearranged the whole cell, and is left out."], "on_the_method": {"known_error": "This sort of defect wasn't checked systematically, but donors' levels deeper than 0.1 eV were 0.3 eV from measured ones on average, and anion vacancies' 0.5 eV."}}, "run_times": {"this_property": ["Our DFT code, r²SCAN single point, 2 runs (9 atoms): 7 s (256 k-points) and 8 s (54 k-points) on 4 vCPUs (AMD EPYC).", "Our DFT code, r²SCAN single point with band energies, 3 runs (9 atoms): from 8 s (54 k-points, bands at 19 k-points) to 8 s (5×5×5 k-mesh, bands at 4 k-points) on 4 vCPUs, summing to 24 s.", "Our DFT code, HSE06 single point with band energies, 2 runs (9 atoms, 54 k-points): 23 s (bands at 2 k-points) and 30 s (bands at 1 k-point) on 16 vCPUs (Intel Xeon).", "Our DFT code, r²SCAN DFPT Γ-point phonons, permittivity and Born charges with their ground state (9 atoms, 5×5×5 k-mesh, further k-points of its own for the field's response): 20 s on 16 vCPUs (Intel Xeon).", "pydefect, finite-size charge corrections, 12 runs: 1 to 3 s each on 4 vCPUs (AMD EPYC), summing to 26 s.", "Its runs, timed or not, include those on the perfect crystal, and the semilocal search for the defect's structures."]}}